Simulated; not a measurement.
{"formula": "BaSr2F6", "space_group": "I4/mmm", "property": "point defect", "of": {"defect": "interstitial Sr"}, "method": {"name": "HSE06 supercell at one k-point, with the atoms held where r²SCAN left them after a search in PBEsol, and corrected for its size", "program": "VASP 6.6.1, with our DFT code for the band gap and the permittivities, and pydefect 0.10.1 for the correction"}, "notes": ["Charges from +2 to −2 were calculated, in a supercell of 81 atoms whose images lie 12.5 Å apart. There, at one mean-value k-point, away from Γ, VASP relaxed ten defect structures with PBEsol, and then, with r²SCAN, the best at each charge that the defect held. A relaxation stops, often at its first step in the second functional, once it is predicted to gain under 4 meV more in the first or 8 meV in the second, and that gain is counted. One that runs out of steps may have up to 50 meV left. The size correction (after Kumagai and Oba) uses a static permittivity of 7.1.", "Only its likeliest places were calculated, so a lower one may have been missed.", "The remaining notes are on the crystal's structure and ground state.", "The gap of a halide in r²SCAN is typically 25 to 35% too narrow, by our tests."], "caution": "Some of these results are doubtful; see the notes after them.", "values": {"stable_charges": null, "transition_levels": null}, "structure": {"cell": {"a": 4.177, "c": 17.895}, "sites": [["Ba", "2a", 0, 0, 0], ["Sr", "4e", 0, 0, 0.3295], ["F", "4d", 0, 0.5, 0.25], ["F", "8g", 0, 0.5, 0.0904]], "relaxed_in": "r²SCAN", "starting_structure": "a calculated one from the Alexandria database"}, "ground_state": {"method": "r²SCAN", "program": "our DFT code", "energy_above_hull_meV_per_atom": 14, "magnetic_order": "none"}, "notes_on_the_results": {"notes": ["VASP then ran HSE06 on five of the defect's structures and on the perfect cell, with the atoms held. Those are the states that were stable in r²SCAN or might become so, and the hybrid hasn't tested any other charge. The valence-band top is the perfect cell's highest level, moved by r²SCAN's step from its k-point to the true top, and the gap of 8.7 eV is HSE06's by our DFT code.", "Its levels in HSE06 aren't settled, since not every run finished soundly.", "Counting from the valence-band top, the study from r²SCAN's energies, in the same gap, has (+2/+1) at 6.92 eV; (+1/−1) unsettled at 8.16 eV; (−1/−2) at 8.52 eV. That study's energy at a charge of +1 isn't plain r²SCAN's, whose self-interaction tends to spread a carrier. The trapped electron's energy is taken from its orbital, as calculated in the same structure without that carrier. Not all of that study's levels are settled.", "These further numbers aren't settled. By HSE06's own states, at +2, +1 and −2, (+2/+1) lies 1.26 eV below the conduction-band bottom, and (+1/−2) lies 0.34 eV below the conduction-band bottom."], "on_the_method": {"known_error": "This sort of defect wasn't checked systematically, but donors' levels deeper than 0.1 eV were 0.3 eV from measured ones on average, and anion vacancies' 0.5 eV."}}, "run_times": {"this_property": ["Our DFT code, r²SCAN single point (9 atoms, 64 k-points): 6 s on 4 vCPUs (AMD EPYC).", "Our DFT code, HSE06 single point with band energies (9 atoms, 75 k-points, bands at 4 k-points): 39 s on 16 vCPUs (AMD EPYC).", "Our DFT code, r²SCAN single point with band energies (9 atoms, 147 k-points, bands at 4 k-points): 7 s on 4 vCPUs (AMD EPYC).", "Our DFT code, r²SCAN DFPT Γ-point phonons, permittivity and Born charges with their ground state (9 atoms, 64 k-points, further k-points of its own for the field's response): 15 s on 16 vCPUs (AMD EPYC).", "pydefect, finite-size charge corrections, 20 runs: 2 to 6 s each on 4 vCPUs, summing to 58 s.", "Its runs, timed or not, include those on the perfect crystal, and the semilocal search for the defect's structures."]}}